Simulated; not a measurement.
{"formula": "HfO2", "crystal": "monoclinic HfO2", "space_group": "P2_1/c", "property": "how much a point defect lowers the lattice thermal conductivity", "of": {"defect": "Cu between the atoms", "charge": 1, "unpaired_electrons": 0, "masses_amu": {"Cu": 63.5}, "1e20_per_cm3_as_percent_of_the_atoms": 0.11}, "series": ["Defects between the atoms in monoclinic HfO2, at a charge of +1, as scatterers of heat", "Cu between the atoms in monoclinic HfO2, at each charge, as a scatterer of heat", "Cu between the atoms in different crystals, at a charge of +1, as a scatterer of heat"], "method": {"programs": "VASP 6.6.1 for the forces, phono3py 4.13 for three-phonon scattering and the Boltzmann equation, FourPhonon 1.3 for four-phonon scattering, and our own scripts for the sum over the three lowest branches, isotope scattering (by Tamura's formula), relaxations, force constants and T-matrix", "steps": ["The defect's spin and starting structure were taken from a separate search of ours in VASP, among several structures. By that search's energies in r²SCAN, set against HSE06's band edges, this is its stable charge for Fermi levels from 2.31 to 4.69 eV above the valence-band top, in a gap of 5.68 eV.", "It was relaxed in r²SCAN in supercells of 72 and 144 sites, and from r²SCAN's structure in HSE06 and in PBEsol in 72, each at that method's own lattice constants, in a uniform background charge. Its distances and stretching constants are given for the large supercell in r²SCAN, and for the small one in the other two.", "In each of those, force constants were calculated for the guest and its first neighbours, and for any far-moved or spin-bearing atoms and their neighbours, by moves of ±0.02 Å, with symmetry used for equivalent atoms. In r²SCAN's small supercell that was done for the nearest 19 atoms, out to about the second neighbours, and every method takes the outer ones' part from there. HSE06 and PBEsol take the change from the small supercell to the large one from r²SCAN. Further out, to about 9 Å, the change in the force constants comes from the defect's strain and the pure crystal's third-order constants.", "Each phonon's rate of scattering is the T-matrix's, which holds to all orders for one defect in an endless crystal (after Mingo and others, 2010). It's averaged over the defect's orientations, multiplied by the concentration, and added to the phonon's other rates. A rate that is given for a frequency is a weighted mean over the phonons within about 12% of it, each scaled to it as the fourth power (or within about 20% and as the square, for the pure crystal's). So near a sharp resonance it can be far from the rate at that very frequency. Mass and bonds interfere, so their separate parts don't add up to the whole. A resonance here is a frequency at which one scattering channel's phase shift rises through an odd multiple of π/2, where that channel scatters as strongly as it can. It may be sharp or very broad, and is counted only if the shift goes on by at least 0.1π before it falls back. The shifts are found with the crystal's spectrum smoothed over about 0.2% of its highest frequency, so a resonance that needs a sharper feature of that spectrum, such as a flat band's edge, isn't counted. In 200 tests on coarser grids of frequencies and wavevectors, 96% gave the same result within 3%. In the others the lowest resonance moved by up to 60%, or was found on only one grid.", "The pure crystal was relaxed in each method, at 0 K and with no thermal expansion. HSE06's was relaxed in r²SCAN with the hybrid's change in the forces and stress added, as found in a supercell of 72 atoms.", "Its harmonic force constants come from moving each atom by ±0.02 Å, in r²SCAN in a supercell of 144 atoms. HSE06's and PBEsol's are those, plus the method's own difference from r²SCAN in 72 atoms. Each supercell has one k-point, away from Γ, and a cutoff of 420 eV. The dipoles' long-range part has VASP's Born charges in PBEsol, and the electronic permittivity in r²SCAN from our DFT code. It's multiplied by 1.03 in HSE06 and 0.92 in PBEsol, as fitted to their distant force constants.", "Its third- and fourth-order constants were fitted to the forces in small, randomly shaken supercells, in r²SCAN and in PBEsol. HSE06 has no fit of its own. It takes r²SCAN's, with the third order multiplied by 1.02, the ratio of the two methods' cubic forces in one shaken supercell.", "The conductivity is the lattice's alone, with three-phonon, four-phonon and natural isotope scattering, and is a mean over directions unless one is named. Relaxation times were summed over a mesh of 2,197 wavevectors, except in the three lowest branches, which our own script summed over 6,000 distinct ones that crowd towards Γ. There the three- and four-phonon rates are interpolated, with the three-phonon ones near Γ calculated on meshes two and four times as fine. For longer waves than were calculated, both are taken to fall as the square of the frequency. What the full solution of the Boltzmann equation adds to the relaxation times' result was taken from a mesh of 125 wavevectors, and the tunnelling between branches was added."], "known_error": "This method missed our pass mark against measurements at 300 K. For 11 impurities that give few free carriers, r²SCAN's added thermal resistivity is typically off by a factor of 1.6, either way, where the mark was 1.5. The worst three are off by 2.5 to 3, and the conductivity itself typically by 22%. Of 21 pairs of their samples that differ clearly, 15 are in the right order. A twelfth impurity gave no result. No oxide or interstitial is in that check. It's much worse for dopants that give free carriers. For five in Si, 3C-SiC and GaN, the measured added resistivity is typically four times r²SCAN's, and can be far more, probably because the carriers' own scattering is left out. So these values aren't those of a crystal with that many free carriers. The change in the force constants is cut off beyond the nearest atoms, in every method alike. Against r²SCAN's own forces for a frozen sound wave, on ten dopants, that put the bonds' part of the scattering off by about 10% in the middle of the acoustic band, and by a typical factor of 1.5 (2.7 at worst) at the lowest frequencies tested, either way. Against published calculations of 12 defects, r²SCAN's added resistivity is within 40% for nine. For three shallow dopants it's about two to four times smaller than theirs, which we haven't explained."}, "results": {"r²SCAN": {"mean_conductivity_at_300_K_without_free_carriers_W_per_m_K": {"pure": 13.1, "1e17 per cm³": 13.1, "1e18 per cm³": 13.0, "1e19 per cm³": 12.8, "1e20 per cm³": 11.4, "1e21 per cm³": 6.96}, "defects_per_cm3_that_lower_it_by": {"a tenth": 7e+19, "half": "over 1e21"}, "with_1e20_defects_per_cm3": {"fall_at_300_K_percent": 13, "added_thermal_resistivity_at_300_K_m_K_per_kW": 12, "conductivity_at_300_K_with_part_of_the_scattering_W_per_m_K": {"the change of the bonds alone, as if the guest had no mass": 11.5}, "other_conductivities_W_per_m_K": {"along a, at 300 K": {"pure": 13.1, "with_defects": 11.4}, "along b, at 300 K": {"pure": 14.9, "with_defects": 12.9}, "across a and b, at 300 K": {"pure": 11.2, "with_defects": 9.79}, "at 200 K": {"pure": 21.7, "with_defects": 17.3}, "at 400 K": {"pure": 9.51, "with_defects": 8.61}, "at 600 K": {"pure": 6.32, "with_defects": 5.94}, "with boundaries that limit free paths to 20 nm, at 300 K": {"pure": 5.41, "with_defects": 4.9}, "with boundaries that limit free paths to 100 nm, at 300 K": {"pure": 8.42, "with_defects": 7.35}, "with boundaries that limit free paths to 1000 nm, at 300 K": {"pure": 11.4, "with_defects": 9.77}}, "below_which_half_of_the_heat_is_carried_by_relaxation_times_at_300_K": {"frequency_THz": {"pure": 2.3}, "free_path_nm": {"pure": 41}}, "mean_scattering_rates_of_phonons_at_300_K_per_ns": {"1.5 THz": {"by_the_defects": 70, "by_their_bonds_alone": 1.3, "in_the_pure_crystal": 40}, "2 THz": {"by_the_defects": 6.9, "by_their_bonds_alone": 7.6, "in_the_pure_crystal": 61}, "3 THz": {"by_the_defects": 30, "by_their_bonds_alone": 42, "in_the_pure_crystal": 120}, "4 THz": {"by_the_defects": 50, "by_their_bonds_alone": 39, "in_the_pure_crystal": 180}, "6 THz": {"by_the_defects": 78, "by_their_bonds_alone": 68, "in_the_pure_crystal": 330}, "8 THz": {"by_the_defects": 66, "by_their_bonds_alone": 60, "in_the_pure_crystal": 670}}}, "lowest_resonance": {"frequency_THz": 1.5}, "the_guest's_neighbours": [{"to": "1 O", "distance_Å": 1.9, "stretching_constant_eV_per_Å2": 10.3}, {"to": "1 O", "distance_Å": 1.96, "stretching_constant_eV_per_Å2": 6.4}, {"to": "1 O", "distance_Å": 1.97, "stretching_constant_eV_per_Å2": 7.0}, {"to": "1 O", "distance_Å": 2.44, "stretching_constant_eV_per_Å2": 0.4}, {"to": "1 O", "distance_Å": 2.52, "stretching_constant_eV_per_Å2": -0.1}, {"to": "1 O", "distance_Å": 2.52, "stretching_constant_eV_per_Å2": -0.3}, {"to": "1 Hf", "distance_Å": 2.56, "stretching_constant_eV_per_Å2": 5.5}], "principal_stiffnesses_against_moving_that_atom_alone_eV_per_Å2": {"Cu": [2.5, 11.6, 18.9]}}, "HSE06": {"mean_conductivity_at_300_K_without_free_carriers_W_per_m_K": {"pure": 13.0, "1e17 per cm³": 13.0, "1e18 per cm³": 13.0, "1e19 per cm³": 12.8, "1e20 per cm³": 11.3, "1e21 per cm³": 6.73}, "defects_per_cm3_that_lower_it_by": {"a tenth": 6.5e+19, "half": "over 1e21"}, "with_1e20_defects_per_cm3": {"fall_at_300_K_percent": 14, "added_thermal_resistivity_at_300_K_m_K_per_kW": 12, "conductivity_at_300_K_with_part_of_the_scattering_W_per_m_K": {"the change of the bonds alone, as if the guest had no mass": 11.2}, "other_conductivities_W_per_m_K": {"along a, at 300 K": {"pure": 13.2, "with_defects": 11.4}, "along b, at 300 K": {"pure": 14.6, "with_defects": 12.6}, "across a and b, at 300 K": {"pure": 11.4, "with_defects": 9.79}, "at 200 K": {"pure": 21.7, "with_defects": 17.0}, "at 400 K": {"pure": 9.49, "with_defects": 8.55}, "at 600 K": {"pure": 6.31, "with_defects": 5.92}, "with boundaries that limit free paths to 20 nm, at 300 K": {"pure": 5.4, "with_defects": 4.87}, "with boundaries that limit free paths to 100 nm, at 300 K": {"pure": 8.4, "with_defects": 7.28}, "with boundaries that limit free paths to 1000 nm, at 300 K": {"pure": 11.3, "with_defects": 9.67}}, "below_which_half_of_the_heat_is_carried_by_relaxation_times_at_300_K": {"frequency_THz": {"pure": 2.3}, "free_path_nm": {"pure": 41}}, "mean_scattering_rates_of_phonons_at_300_K_per_ns": {"1.5 THz": {"by_the_defects": 8.0, "by_their_bonds_alone": 1.8, "in_the_pure_crystal": 40}, "2 THz": {"by_the_defects": 6.9, "by_their_bonds_alone": 16, "in_the_pure_crystal": 61}, "3 THz": {"by_the_defects": 40, "by_their_bonds_alone": 47, "in_the_pure_crystal": 120}, "4 THz": {"by_the_defects": 51, "by_their_bonds_alone": 42, "in_the_pure_crystal": 190}, "6 THz": {"by_the_defects": 78, "by_their_bonds_alone": 70, "in_the_pure_crystal": 330}, "8 THz": {"by_the_defects": 66, "by_their_bonds_alone": 60, "in_the_pure_crystal": 670}}}, "lowest_resonance": {"frequency_THz": 1.3}, "the_guest's_neighbours": [{"to": "1 O", "distance_Å": 1.92, "stretching_constant_eV_per_Å2": 8.9}, {"to": "1 O", "distance_Å": 1.97, "stretching_constant_eV_per_Å2": 7.4}, {"to": "1 O", "distance_Å": 2.0, "stretching_constant_eV_per_Å2": 5.2}, {"to": "1 O", "distance_Å": 2.41, "stretching_constant_eV_per_Å2": -0.2}, {"to": "1 O", "distance_Å": 2.47, "stretching_constant_eV_per_Å2": -0.2}, {"to": "1 O", "distance_Å": 2.51, "stretching_constant_eV_per_Å2": 0.3}, {"to": "1 Hf", "distance_Å": 2.53, "stretching_constant_eV_per_Å2": 5.9}], "principal_stiffnesses_against_moving_that_atom_alone_eV_per_Å2": {"Cu": [2.0, 11.8, 16.7]}}, "PBEsol": {"mean_conductivity_at_300_K_without_free_carriers_W_per_m_K": {"pure": 13.2, "1e17 per cm³": 13.2, "1e18 per cm³": 13.2, "1e19 per cm³": 13.0, "1e20 per cm³": 11.5, "1e21 per cm³": 7.01}, "defects_per_cm3_that_lower_it_by": {"a tenth": 6.8e+19, "half": "over 1e21"}, "with_1e20_defects_per_cm3": {"fall_at_300_K_percent": 13, "added_thermal_resistivity_at_300_K_m_K_per_kW": 12, "conductivity_at_300_K_with_part_of_the_scattering_W_per_m_K": {"the change of the bonds alone, as if the guest had no mass": 11.8}, "other_conductivities_W_per_m_K": {"along a, at 300 K": {"pure": 13.0, "with_defects": 11.2}, "along b, at 300 K": {"pure": 15.4, "with_defects": 13.3}, "across a and b, at 300 K": {"pure": 11.3, "with_defects": 9.82}, "at 200 K": {"pure": 22.2, "with_defects": 17.6}, "at 400 K": {"pure": 9.56, "with_defects": 8.64}, "at 600 K": {"pure": 6.33, "with_defects": 5.94}, "with boundaries that limit free paths to 20 nm, at 300 K": {"pure": 5.37, "with_defects": 4.86}, "with boundaries that limit free paths to 100 nm, at 300 K": {"pure": 8.44, "with_defects": 7.35}, "with boundaries that limit free paths to 1000 nm, at 300 K": {"pure": 11.4, "with_defects": 9.8}}, "below_which_half_of_the_heat_is_carried_by_relaxation_times_at_300_K": {"frequency_THz": {"pure": 2.3}, "free_path_nm": {"pure": 42}}, "mean_scattering_rates_of_phonons_at_300_K_per_ns": {"1.5 THz": {"by_the_defects": 36, "by_their_bonds_alone": 1.3, "in_the_pure_crystal": 40}, "2 THz": {"by_the_defects": 9.2, "by_their_bonds_alone": 6.5, "in_the_pure_crystal": 60}, "3 THz": {"by_the_defects": 27, "by_their_bonds_alone": 37, "in_the_pure_crystal": 120}, "4 THz": {"by_the_defects": 47, "by_their_bonds_alone": 36, "in_the_pure_crystal": 180}, "6 THz": {"by_the_defects": 75, "by_their_bonds_alone": 66, "in_the_pure_crystal": 320}, "8 THz": {"by_the_defects": 67, "by_their_bonds_alone": 63, "in_the_pure_crystal": 670}}}, "lowest_resonance": {"frequency_THz": 1.6}, "the_guest's_neighbours": [{"to": "1 O", "distance_Å": 1.89, "stretching_constant_eV_per_Å2": 10.5}, {"to": "1 O", "distance_Å": 1.95, "stretching_constant_eV_per_Å2": 6.7}, {"to": "1 O", "distance_Å": 1.97, "stretching_constant_eV_per_Å2": 6.9}, {"to": "1 O", "distance_Å": 2.42, "stretching_constant_eV_per_Å2": 0.4}, {"to": "1 O", "distance_Å": 2.5, "stretching_constant_eV_per_Å2": -0.4}, {"to": "1 Hf", "distance_Å": 2.57, "stretching_constant_eV_per_Å2": 5.4}], "principal_stiffnesses_against_moving_that_atom_alone_eV_per_Å2": {"Cu": [2.7, 11.6, 19.6]}}}, "agreement": "At 300 K, 1e20 of these defects per cm³ lower the mean conductivity by 13% in r²SCAN, 14% in HSE06 and 13% in PBEsol. So the methods agree closely on the added resistivity, whose largest value is 1.06 times the smallest. The lowest resonance is at 1.5 THz in r²SCAN, 1.3 THz in HSE06 and 1.6 THz in PBEsol.", "structure": {"host": {"cell_in_Å": {"r²SCAN": {"a": 5.09, "b": 5.158, "c": 5.266, "β": 99.473}, "HSE06": {"a": 5.091, "b": 5.147, "c": 5.263, "β": 99.523}, "PBEsol": {"a": 5.075, "b": 5.156, "c": 5.243, "β": 99.625}}, "sites_in_r²SCAN": [["Hf", "4e", 0.2237, 0.0417, 0.2922], ["O", "4e", 0.0523, 0.7422, 0.5209], ["O", "4e", 0.4295, 0.1655, 0.6568]], "starting_structure": "a measured one from the Crystallography Open Database"}, "the_guest's_place_in_r²SCAN_as_fractions_of_the_cell": [0.652, 0.065, 0.116], "nearby_atoms_in_r²SCAN_in_Å_from_the_guest_with_x_along_a_and_y_in_the_plane_of_a_and_b": [["Cu", 0.0, 0.0, 0.0], ["O", -0.71, -1.28, 1.22], ["O", 1.6, 0.88, -0.72], ["O", -1.25, 1.49, 0.3], ["O", 1.18, 1.02, 1.88], ["O", -0.16, -2.06, -1.44], ["O", -0.71, 0.51, -2.36], ["Hf", 1.06, -0.6, -2.25], ["Hf", -2.47, -0.13, 0.97], ["Hf", 0.56, 2.58, 0.51], ["O", 2.18, -1.62, -0.53], ["Hf", 0.59, -2.75, 0.45], ["Hf", 2.79, -0.14, 0.92], ["O", 1.66, -1.66, 2.09], ["Hf", 0.12, -0.55, 3.11], ["Hf", -1.91, 2.05, -1.68], ["O", -1.62, 0.5, 2.82], ["O", -0.18, 3.1, -1.39], ["O", -2.98, -1.58, -0.48]]}, "notes": {"on all the methods": ["These values are for this defect alone, spread at random, with no clusters or precipitates. The higher concentrations may be far more than the crystal can dissolve.", "A charged defect comes with free carriers or with other defects that balance its charge, and their own scattering is left out, as is any heat that carriers conduct. For a shallow dopant, the free carriers can scatter more than the dopant does.", "The charge's pull on the ions is included only within the supercell. In 16 tests in r²SCAN, carrying it on to 11 Å by Coulomb's law typically raised the added resistivity by about 10% (from −4 to +21%), so it's probably a little low here, unless other charges screen that pull. The rates at the lowest frequencies typically rose by half, and at most nearly threefold, while some others fell. In 56 more tests it moved the lowest resonance by over 10% in about a tenth, and at most by a factor of two.", "Spin–orbit coupling is left out.", "In r²SCAN, the added resistivity at 1e20 per cm³ changes by 0.75% without the finest mesh of wavevectors, by relaxation times, and by 0.73% if the second neighbours' own force constants come from the strain alone.", "One of the pure crystal's shear moduli can be found from its long waves in two ways, which elasticity requires to agree. As speeds of sound, they differ by 9% in r²SCAN, probably from errors in the supercell's most distant force constants. ", "The fit of r²SCAN's third-order constants leaves 9.4% of the cubic forces unexplained, against 3 to 6% in most of our crystals, so the pure crystal's scattering is less sure.", "The pure crystal's own force constants and scattering rates were calculated once beforehand, in 731 core-hours, which the runs below leave out.", "VASP prints its BRMIX warning once in a charged cell's first, rough run, since that starts from neutral atoms' density. That one is harmless."], "on HSE06": ["The guest is held so loosely that it would move by 0.22 Å (root mean square) along its softest direction at 300 K, against 0.09 Å in the pure crystal. Harmonic force constants describe that poorly, so these values are rough."]}, "run_times": ["r²SCAN relaxation in VASP, 2 runs (73 atoms): 291 to 1,562 s each on 16 vCPUs (AMD EPYC).", "r²SCAN force constants in VASP, 4 runs (73 atoms): 1,580 to 2,596 s each on 16 vCPUs (AMD EPYC).", "the change in the force constants, and the supercell's stability, 4 runs: 1 to 2 s each on 4 vCPUs (AMD EPYC).", "r²SCAN relaxation in VASP, 2 runs (145 atoms): 354 to 3,128 s each on 32 vCPUs (AMD EPYC, Intel Xeon).", "r²SCAN force constants in VASP, 5 runs (145 atoms): 1,814 to 3,607 s each on 32 vCPUs (AMD EPYC, Intel Xeon).", "the T-matrix, and the Boltzmann equation in phono3py, 3 runs: 152 to 174 s each on 16 vCPUs (Intel Xeon).", "the scattering's phase shifts, for any resonances, 3 runs: 58 to 70 s each on 16 vCPUs (AMD EPYC, Intel Xeon).", "HSE06 relaxation in VASP (73 atoms): 1,576 s on 16 vCPUs (AMD EPYC).", "HSE06 force constants in VASP, 9 runs (73 atoms): 1,884 to 3,227 s each on 16 vCPUs (AMD EPYC, Intel Xeon).", "PBEsol relaxation in VASP (73 atoms): 233 s on 16 vCPUs (Intel Xeon).", "PBEsol force constants in VASP (73 atoms): 1,784 s on 16 vCPUs (AMD EPYC)."]}